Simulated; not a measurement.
{"property": "adsorption energy", "adsorbate": "N", "adsorbate_name": "nitrogen atom", "adsorbate_formula": "N", "surface": "bare amorphous HfO₂", "series": ["Adsorption of single atoms on bare amorphous HfO₂, changing the element", "Adsorption of NHx on bare amorphous HfO₂, changing the number of H", "Adsorption of N on bare HfO₂, changing its form and face", "Adsorption of N on amorphous HfO₂, changing how the surface is ended"], "definition": "The energy of the slab with one adsorbate, less those of the relaxed clean slab and the free adsorbate, so that a negative one means binding. It has no zero-point, thermal or spin–orbit term.", "method": "Plane-wave PAW DFT, with a dipole correction and Gaussian smearing of 0.01 eV, extrapolated to none. r²SCAN+rVV10 relaxed the slabs at a cutoff of 570 eV with the Γ point. rev-vdW-DF2, RPBE-D3, HSE06-D3 and ωB97M-V are self-consistent single points on those structures, at 510 eV (570 for ωB97M-V). D3 is the dftd3 library's, with zero damping for RPBE and Becke–Johnson damping for HSE06. The free adsorbate is in a box, at Γ. The DFT code's cutoffs are the middle of a smooth edge, and its single points have its search for lower electronic states. Its runs with the adsorbate are spin-polarised, with the total moment held.", "slab": "The slab was cut from a glass that the learned potential PET-MAD-S 1.6 quenched from the melt, and that r²SCAN+rVV10 relaxed to zero stress. Its lower part is held, and carries three split water molecules. That potential placed the water, and annealed the slab, and r²SCAN+rVV10 then chose among several forms. Its cell has 59 O, 28 Hf and 6 H, and one adsorbate on one side, which is 0.84 per nm².", "search": "The learned potential PET-MAD with D3 proposed poses from 64 starts and 8 further moves. DFT took a few steps in 20 trials, starting with 1 or 3 unpaired electrons, and went on to relax 3. The search didn't look for reactions with the surface or for sites beneath it, which may lie lower. Starts were put in contact, so a barrier may lie between the gas and a structure here.", "known_errors": "Against 25 measured energies of small molecules on bare MgO, TiO₂ and ZnO, r²SCAN+rVV10 passed our check. It missed them by 0.12 eV on average (20% of their mean), always binding too strongly, and changes between like cases by 0.08 eV (23%). The other methods' errors in the energies were 9% in rev-vdW-DF2, 17% in RPBE-D3, 24% in HSE06-D3 and 19% in ωB97M-V. None of those adsorbates was a radical or a reactive fragment, so this case counts as unchecked. In 76 adsorptions of molecules on silicon and, less often, its oxide and nitride, mostly weak ones, the mean differences from our values corrected to CCSD(T) were 8% (0.05 eV) for r²SCAN+rVV10, 10% for rev-vdW-DF2, 12% for ωB97M-V, 15% for RPBE-D3 and 17% for HSE06-D3. In 70 random cases, two searches that were at least as thorough as this one differed by over 0.05 eV in five (by up to 1.2 eV, or about 50%), and in a sixth only one of them found a minimum with the molecule whole. So a lower structure is missed in a few per cent or more. In 25 cases, 1.3 to 2 times the area moved the energy by 0.02 eV on average (1%), and 0.19 at most. In 27 cases on nine crystalline faces, a slab half as thick again moved it by 0.01 eV on average (1%) and 0.08 at most, but on rutile TiO₂(110) the thickness moved it by up to 0.3 eV (12%). ", "notes": ["This is one patch of 1.2 nm² of one glass, whose sites differ from each other and from other patches'."], "adsorption_energy_eV": {"r²SCAN+rVV10": -2.0, "rev-vdW-DF2": -2.3, "RPBE-D3": -2.02, "HSE06-D3": -2.04, "ωB97M-V": -1.86}, "the_same_from_half_of_N2_eV": {"r²SCAN+rVV10": 2.79, "rev-vdW-DF2": 2.86, "RPBE-D3": 3.04, "HSE06-D3": 2.86, "ωB97M-V": 3.14}, "in_r²SCAN+rVV10": {"geometry": {"about": "A bond here is a distance within 0.4 Å of the sum of two covalent radii, or 0.3 Å with H.", "binding": "It is bonded to 2 Hf and 1 O of the surface. Within the slab 2 Hf–O bonds opened and 1 Hf–O bond formed.", "bonds_to_the_surface": {"adsorbate N to surface Hf (which had bonds to 5 O)": {"ang": [2.2], "bond_index_ICOBI": [0.58]}, "adsorbate N to surface Hf (which had bonds to 6 O)": {"ang": [2.21], "bond_index_ICOBI": [0.58]}, "adsorbate N to surface O (which had bonds to 2 Hf)": {"ang": [1.35], "bond_index_ICOBI": [1.32]}}, "height_of_its_lowest_N_over_the_outermost_O_ang": 0.11, "largest_move_in_the_slab_but_for_H_ang": {"O": 1.62}, "shortest_distance_to_its_periodic_images_ang": 10.82}, "parts_of_the_energy_eV": {"straining_the_slab": 2.87, "joining_the_two_in_those_shapes": -4.87}, "rVV10's_term_within_the_whole_eV": -0.11, "bader_charges_e": {"net_on_the_adsorbate's_atoms": -0.58, "at_its_closest_bonds_before_and_after": {"surface Hf (which had bonds to 5 O)": [2.66, 2.61], "surface Hf (which had bonds to 6 O)": [2.67, 2.65], "surface O (which had bonds to 2 Hf)": [-1.3, -0.74]}}, "shift_of_the_vacuum_level_on_adsorption_eV": -0.08, "moments_muB": {"free_adsorbate": 3.0, "clean_slab": 0.0, "slab_with_the_adsorbate": 1.0, "of_which_on_the_adsorbate_by_hirshfeld": 0.57, "largest_on_an_atom_of_the_slab": {"O": 0.26}}, "vibrations": {"about": "Harmonic and unscaled. The slab is fixed but for atoms bonded to the adsorbate (unless 6.5 or more times as heavy as their partner), so some modes are partly the slab's. The zero-point change is with all of it fixed. The adsorbed list has only modes with over 12% of their kinetic energy on the adsorbate. Modes against the surface are rough, and those under 100 cm⁻¹ aren't listed.", "adsorbed_per_cm": [1141], "change_of_zero_point_energy_on_adsorption_eV": 0.11}, "other_relaxed_structures": [{"binding": "It is bonded to 2 Hf and 1 O of the surface. Within the slab 1 Hf–O bond opened.", "closest_bonds": ["adsorbate N to surface Hf (which had bonds to 5 O), 2.21 Å", "adsorbate N to surface Hf (which had bonds to 6 O), 2.29 Å"], "energy_from_the_same_zero_eV": -1.85}, {"binding": "It is bonded to 3 Hf and 1 O of the surface. Within the slab 2 Hf–O bonds opened.", "closest_bonds": ["adsorbate N to surface Hf (which had bonds to 7 O), 2.18 Å", "adsorbate N to surface Hf (which had bonds to 5 O), 2.24 Å"], "energy_from_the_same_zero_eV": -1.75}], "structure": {"about": "In Å, from the slab's nearest atom, with z along the outward normal.", "cell_ang": [[11.045, 0.0, 0.0], [-0.301, 10.819, 0.0], [0.0, 0.0, 28.0]], "adsorbate": ["N 1.34 -0.04 0.11"], "nearest_atoms_of_the_slab": ["O 0.00 0.00 0.00", "Hf 2.05 -1.94 -0.72", "Hf 2.22 1.41 -1.31", "O 0.92 0.11 -2.45", "O 3.40 -0.38 -1.71", "Hf -0.96 0.24 -1.86", "O 0.69 2.66 -1.46", "O 0.60 -3.23 -0.39", "O 3.50 2.79 -0.64", "O 1.55 -2.56 -2.54", "O 3.76 -2.85 -0.35", "O -1.34 -1.78 -1.96"]}}, "orbital_levels_from_the_vacuum_eV": {"about": "A thin slab's edges differ from a thick crystal's, and may be those of either face. An empty level within 1.2 eV of the vacuum is left out.", "r²SCAN+rVV10": {"clean_slab_over_the_whole_zone": {"highest_filled": -7.07, "lowest_empty": -2.8}, "free_adsorbate": {"highest_filled": -8.85, "lowest_empty": -3.11}, "with_the_adsorbate_on_the_mesh": {"highest_filled": -5.62, "lowest_empty": -4.38, "shares_of_those_on_the_adsorbate": [0.4, 0.51]}}, "HSE06": {"clean_slab_over_the_whole_zone": {"highest_filled": -7.76, "lowest_empty": -2.43}, "free_adsorbate": {"highest_filled": -9.79, "lowest_empty": -2.74}, "with_the_adsorbate_on_the_mesh": {"highest_filled": -6.32, "lowest_empty": -3.85, "shares_of_those_on_the_adsorbate": [0.42, 0.51]}}}, "runs_below": "They are those on the slab with its adsorbate, and any that ran out of memory. The references' had like inputs, and are left out with their warnings. The first steps were stopped after six on purpose, which the DFT code can call a failure.", "run_times": ["search for poses with the learned potential PET-MAD-S 1.6.0 and D3 (94 atoms): 412 s on 16 vCPUs (Intel Xeon).", "r²SCAN+rVV10 first steps from several poses in the DFT code, 5 runs (94 atoms): 572 to 1,258 s each on 8 vCPUs (AMD EPYC, Intel Xeon).", "r²SCAN+rVV10 relaxation, 3 runs (94 atoms): 142 to 233 s each on 8 vCPUs (AMD EPYC, Intel Xeon).", "r²SCAN+rVV10 forces at displaced structures, for vibrations, in the DFT code (94 atoms): 794 s on 8 vCPUs (AMD EPYC).", "r²SCAN+rVV10 single point, 3 runs (94 atoms): 158 to 909 s each on 8 vCPUs (AMD EPYC, Intel Xeon).", "rev-vdW-DF2 and RPBE single points (94 atoms): 495 s on 8 vCPUs (Intel Xeon).", "HSE06 single point (94 atoms): 2,220 s on 8 vCPUs (Intel Xeon).", "run in the DFT code that needed more memory: 594 s on 8 vCPUs (Intel Xeon).", "ωB97M-V single point (94 atoms): 3,905 s on 16 vCPUs (AMD EPYC)."]}